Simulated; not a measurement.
{"series": "Loss of a proton from W(V) with 1 × L, at a net charge of 0", "what_changes": "the ligand L", "about": "These values are gathered from the members' own records, and the series may have further members that aren't given here. A pair of members is compared in the methods that have both. The methods disagree on it if two put it in opposite orders, each by more than any stated margin, and it's otherwise too close to tell if one is within that margin. Signs are counted likewise. A percentage is null where the mean size is within the margin. Agreement between methods doesn't show that they're right.", "quantities": [{"quantity": "pKa, with 12 outer waters", "methods_and_checks": ["Single points in def2-TZVPD and SMD water, with any CCSD(T) in a local approximation (DLPNO) and near its basis limit, on B3LYP-D4's structures and vibrations of the lowest forms that a learned potential proposed, at 25 °C. Any CCSD(T) has ωB97M-V's outer waters. All methods share their arrangements, which scatter by about 6 kJ/mol a solute, so small differences between members may be chance. Against 183 pKa values of complexes and oxoacids that were measured, or follow from measured constants, ωB97M-V's values with 12 outer waters were 1.6 powers of ten off on average (26% of their mean size), with a mean error of −0.3. The other methods' average misses were: PBE0-D3(BJ) 2.2, r²SCAN-D4 2.6, CCSD(T) 2.1 (on 81). Between like-charged cases that differ only in the ion or the ligand, the 1548 changes were off by 55% of their measured mean size, and 90% of the 1221 of a power of ten or more had the right sign. Within one oxidation state, the 563 changes were off by 80% of their measured mean size, and 85% of the 362 of a power of ten or more had the right sign. The check of ωB97M-V, whose marks were 2 powers of ten, 50% and 85%, was missed. "], "members": [{"member": "chloride", "note": "[WOCl(OH)₂(H₂O)₂] ⇌ [WOCl(OH)₃(H₂O)]⁻ + H⁺.", "ωB97M-V": 3.7, "PBE0-D3(BJ)": 2.8, "r²SCAN-D4": 2.6}, {"member": "fluoride", "note": "[WOF(OH)₂(H₂O)₂] ⇌ [WOF(OH)₃]⁻ + H₂O + H⁺.", "ωB97M-V": 6.1, "PBE0-D3(BJ)": 3.8, "r²SCAN-D4": 4.5}], "agreement": {"margin": 0.5, "all methods": {"on_each_member's_sign": {"agree": 2, "disagree": 0}, "on_each_pair's_order": {"agree": 1, "disagree": 0}}, "PBE0-D3(BJ) against ωB97M-V": {"on_each_member's_sign": {"agree": 2, "disagree": 0}, "on_each_pair's_order": {"agree": 1, "disagree": 0}, "mean_difference": -1.6, "mean_absolute_difference_as_percent_of_the_mean_size": 32.7, "mean_absolute_difference_in_changes_between_members_as_percent_of_their_mean_size": 58.3}, "r²SCAN-D4 against ωB97M-V": {"on_each_member's_sign": {"agree": 2, "disagree": 0}, "on_each_pair's_order": {"agree": 1, "disagree": 0}, "mean_difference": -1.35, "mean_absolute_difference_as_percent_of_the_mean_size": 27.6, "mean_absolute_difference_in_changes_between_members_as_percent_of_their_mean_size": 20.8}}}, {"quantity": "pKa, with no outer waters", "methods_and_checks": ["Single points in def2-TZVPD and SMD water, with any CCSD(T) in a local approximation (DLPNO) and near its basis limit, on B3LYP-D4's structures and vibrations of the lowest forms that a learned potential proposed, at 25 °C. Each species' form was chosen by ωB97M-V, allowing for outer waters, and so needn't be its lowest without them, or in another method. Against 184 pKa values of complexes and oxoacids that were measured, or follow from measured constants, ωB97M-V's values with no outer waters were 3.7 powers of ten off on average (61% of their mean size), with a mean error of −1.6. The other methods' average misses were: PBE0-D3(BJ) 3.7, r²SCAN-D4 3.6, LC-ωPBE-D3(BJ) 3.8, CCSD(T) 4.3 (on 98). Between like-charged cases that differ only in the ion or the ligand, the 1583 changes were off by 91% of their measured mean size, and 87% of the 1256 of a power of ten or more had the right sign. Within one oxidation state, the 564 changes were off by 118% of their measured mean size, and 85% of the 363 of a power of ten or more had the right sign. The check of ωB97M-V, whose marks were 2 powers of ten, 50% and 85%, was missed. "], "members": [{"member": "chloride", "note": "[WOCl(OH)₂(H₂O)₂] ⇌ [WOCl(OH)₃(H₂O)]⁻ + H⁺.", "ωB97M-V": 0.8, "PBE0-D3(BJ)": 3.5, "r²SCAN-D4": 2.5, "LC-ωPBE-D3(BJ)": 3.5}, {"member": "fluoride", "note": "[WOF(OH)₂(H₂O)₂] ⇌ [WOF(OH)₃]⁻ + H₂O + H⁺.", "ωB97M-V": -0.4, "PBE0-D3(BJ)": 1.1, "r²SCAN-D4": 1.0, "LC-ωPBE-D3(BJ)": 1.7}], "agreement": {"margin": 0.5, "all methods": {"on_each_member's_sign": {"agree": 1, "disagree": 0, "too_close_to_tell": 1}, "on_each_pair's_order": {"agree": 1, "disagree": 0}}, "PBE0-D3(BJ) against ωB97M-V": {"on_each_member's_sign": {"agree": 1, "disagree": 0, "too_close_to_tell": 1}, "on_each_pair's_order": {"agree": 1, "disagree": 0}, "mean_difference": 2.1, "mean_absolute_difference_as_percent_of_the_mean_size": 350.0, "mean_absolute_difference_in_changes_between_members_as_percent_of_their_mean_size": 100.0}, "r²SCAN-D4 against ωB97M-V": {"on_each_member's_sign": {"agree": 1, "disagree": 0, "too_close_to_tell": 1}, "on_each_pair's_order": {"agree": 1, "disagree": 0}, "mean_difference": 1.55, "mean_absolute_difference_as_percent_of_the_mean_size": 258.3, "mean_absolute_difference_in_changes_between_members_as_percent_of_their_mean_size": 25.0}, "LC-ωPBE-D3(BJ) against ωB97M-V": {"on_each_member's_sign": {"agree": 1, "disagree": 0, "too_close_to_tell": 1}, "on_each_pair's_order": {"agree": 1, "disagree": 0}, "mean_difference": 2.4, "mean_absolute_difference_as_percent_of_the_mean_size": 400.0, "mean_absolute_difference_in_changes_between_members_as_percent_of_their_mean_size": 50.0}}}]}